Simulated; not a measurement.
{"formula": "C13H14N2O2", "space_group": "P-1", "property": "spin–orbit splittings at the band edges", "method": {"name": "r²SCAN with spin–orbit coupling", "program": "dft", "known_error": "In our tests on 11 semiconductors with no atom heavier than tellurium, r²SCAN's split-off energies were typically 5% under the measured ones (in Carrier and Wei, arXiv:cond-mat/0403409), while its gaps are usually too narrow, and its spin splittings have had only one test against measurement (Sakano et al., arXiv:1205.3005)."}, "notes": ["The bands, and so the gap, were made self-consistent with spin–orbit coupling, with no atom moved.", "The crystal has an inversion, which with time reversal keeps every level twofold, so no band's spins are split.", "Coordinates of k are in the reciprocal axes of the conventional cell.", "The remaining notes are on the crystal's structure and ground state.", "In a crystal of molecules, the gap in r²SCAN+rVV10 was typically 35 to 45% narrower than by G₀W₀ in our tests."], "structure": {"cell": {"a": 8.146, "b": 8.146, "c": 10.474, "alpha": 74.29, "beta": 83, "gamma": 58.21}, "sites": [["C", "2i", 0.1356, 0.0329, 0.1292], ["C", "2i", 0.1328, 0.0231, 0.7755], ["C", "2i", 0.162, 0.3158, 0.1571], ["C", "2i", 0.172, 0.1348, 0.2134], ["C", "2i", 0.1857, 0.415, 0.2352], ["C", "2i", 0.2105, 0.0514, 0.3495], ["C", "2i", 0.2216, 0.3329, 0.3714], ["C", "2i", 0.2471, 0.4438, 0.4508], ["C", "2i", 0.2357, 0.1494, 0.428], ["C", "2i", 0.3036, 0.4563, 0.663], ["C", "2i", 0.3314, 0.912, 0.7914], ["C", "2i", 0.3683, 0.7411, 0.891], ["C", "2i", 0.3347, 0.3329, 0.8034], ["H", "2i", 0.0353, 0.1645, 0.7104], ["H", "2i", 0.1367, 0.3794, 0.0512], ["H", "2i", 0.1749, 0.6048, 0.6515], ["H", "2i", 0.1646, 0.0779, 0.0251], ["H", "2i", 0.179, 0.5549, 0.1902], ["H", "2i", 0.2254, 0.8714, 0.1631], ["H", "2i", 0.2213, 0.909, 0.3937], ["H", "2i", 0.2123, 0.3131, 0.8348], ["H", "2i", 0.2675, 0.0831, 0.533], ["H", "2i", 0.3481, 0.4097, 0.8683], ["H", "2i", 0.4276, 0.4715, 0.627], ["H", "2i", 0.4337, 0.9507, 0.7399], ["H", "2i", 0.5064, 0.6172, 0.9334], ["H", "2i", 0.4647, 0.1859, 0.8139], ["O", "2i", 0.2415, 0.601, 0.4034], ["O", "2i", 0.2766, 0.3545, 0.58], ["N", "2i", 0.064, 0.9188, 0.8627], ["N", "2i", 0.2055, 0.7445, 0.9341]], "relaxed_in": "r²SCAN+rVV10", "starting_structure": "a measured one from the Crystallography Open Database"}, "values": {"r²SCAN_gap_without_the_coupling_eV": 3.59, "r²SCAN_gap_with_the_coupling_eV": 3.59, "valence_top_at": "zone-boundary point k = (0.5, 0, −0.5)", "conduction_bottom_at": "near k = (0.25, 0.17, −0.17)", "valence_spin_splitting_meV": 0, "valence_spin_splitting_coefficient_α_eV_Å": 0, "conduction_spin_splitting_meV": 0, "conduction_spin_splitting_coefficient_α_eV_Å": 0}, "ground_state": {"method": "r²SCAN+rVV10", "program": "dft", "energy_above_hull_meV_per_atom": 200, "magnetic_order": "none"}, "notes_on_the_results": {"notes": ["Without the coupling, neither edge is a threefold level that lies clear of the other bands, so no split-off energy is given.", "The remaining notes are on the crystal's structure and ground state.", "Its volume ends 9% smaller than in the measured structure from which it began. The calculation leaves out thermal and zero-point expansion."]}, "run_times": {"this_property": ["r²SCAN single point, 2 runs (62 atoms): 21 s (18 k-points) and 24 s (75 k-points) on 16 vCPUs (Intel Xeon).", "r²SCAN single point with band energies, 3 runs (62 atoms, 18 k-points): from 15 s (bands at 30 k-points) to 43 s (bands at 89 k-points) on 16 vCPUs (Intel Xeon), summing to 76 s.", "r²SCAN+SOC single point with band energies (62 atoms, 18 k-points, with a search for the band edges over many further k-points): 36 s on 16 vCPUs (Intel Xeon).", "Together these used 42 vCPU-minutes."]}}